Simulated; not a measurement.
{"fragment": "cyclo[BBB]", "formula": "B3", "face": "Mo(321)", "about": "Part of a survey of atoms and small clusters of C, B, Si and P, some with N or O, which a precursor or co-reactant might leave in the thermal atomic layer deposition of Mo on itself. The slab was cut from the crystal at rev-vdW-DF2's lattice (a = 3.149 Å), and is 8.2 Å thick, with its lowest 45% of atoms held. It has narrow (110) terraces, between close-packed steps. In rev-vdW-DF2's tests of this slab with Cl, CO and an adatom, a finer k-mesh than the energies' moved an energy of adsorption by up to 0.02 eV (0.9%), a wider cell (where the site was the same) by 0.010 eV (0.5%), and more held layers by 0.007 eV (0.4%), where the percentages are of those energies' mean size.", "method": "Plane-wave PAW DFT. rev-vdW-DF2 made the structures and vibrations, from starts that learned potentials proposed, and r²SCAN+rVV10, optB88-vdW and RPBE are single points on those structures. optB88-vdW is close kin to rev-vdW-DF2, so their agreement shows little, and RPBE has no dispersion, so it binds large fragments too weakly. A star marks what is adsorbed. Each fragment is alone in its cell on a clean face, where a film that grows is crowded and rough. Energies are electronic, with no zero-point energy unless they say so. The slab is Mo66, with its lowest 30 atoms held, in a cell of 1.11 nm² by 22.5 Å, with a dipole correction. Its k-mesh is 2×2 shifted for structures and 3×3 for energies, which are extrapolated from a Gaussian smearing of 0.2 eV. Each energy had a search for lower electronic states. rev-vdW-DF2's also tested for a magnet, and the other methods have spin only where it found one. Free molecules and solids were relaxed in rev-vdW-DF2 too, in cells and meshes of their own, and each method has one cutoff for them and the slab. Atoms count as bonded within 1.22 times the sum of their covalent radii plus 0.1 Å, and hollows of different stacking aren't told apart. Wavenumbers are with the slab held still, so by the reduced mass the stretch of a bond to one of its atoms is too low, by up to about half where that atom is much the lighter.", "search": "The learned potential PET-MAD relaxed 112 starts, which were made by docking it at random sites. It then tried 64 changes to the lowest. Another learned potential relaxed 144 more starts. DFT relaxed 2 of the proposed structures.", "known_errors": ["Against 9 binding energies of H, O and small molecules on Ru, Rh and Ir, derived from measurements, the mean absolute error was 0.33 eV (29% of the mean size) in rev-vdW-DF2, 0.49 (43%) in r²SCAN+rVV10, 0.33 (29%) in optB88-vdW and 0.29 (25%) in RPBE. In rev-vdW-DF2, all of them were too strong. RPBE's error is mostly that of NH₃ and two alkanes, which it binds too weakly or not at all. In rev-vdW-DF2, 7 differences between them of over 0.2 eV (0.61 on average) were 25% off, and 100% had the right sign. So rev-vdW-DF2 missed our pass mark (0.2 eV and 25%, with differences under 50% off and 85% right in sign). Trends between faces are barely tested. No measured case had a halogen, a precursor or a large ligand, or was on Mo or a compound.", "No measured case had B, Si, P, a bare cluster or a C–C scission, and the error in an energy of formation grows with each atom.", "A random 75 early fragments were searched again, about three times as hard and from another seed. In rev-vdW-DF2 that found a state over 0.1 eV lower (3% of a mean formation energy) in 6 of them, by at most 0.8 eV. The larger ones among them had had about 50 to 65 starts on PET-MAD, where later ones have 112."], "first_starts_that_became_something_else_on_PET-MAD": {"BBB*": 35}, "formation_energy_eV": {"reaction": "3 BH3(g) → cyclo[BBB]* + 4.5 H2(g)", "rev-vdW-DF2": -4.54, "r²SCAN+rVV10": -4.73, "optB88-vdW": -4.05, "RPBE": -3.83, "range": "0.90 eV, 21% of their mean size (0.68 eV without RPBE)", "signs": "agree"}, "formation_energy_per_atom_eV": {"rev-vdW-DF2": -1.51, "r²SCAN+rVV10": -1.58, "optB88-vdW": -1.35, "RPBE": -1.28}, "in_rev-vdW-DF2": {"bonded": "B to 3 Mo (×2); B to 4 Mo", "bonds_to_the_slab_Å": {"B1–Mo(s)": [2.2, 2.26, 2.35], "B2–Mo(s)": [2.23, 2.26, 2.27, 2.52], "B3–Mo(s)": [2.21, 2.22, 2.4]}, "own_bonds_Å": {"B1–B2": 1.67, "B1–B3": 1.69, "B2–B3": 1.66}, "bader_charge_e": -1.47, "bader_charges_e": {"B1": -0.48, "B2": -0.51, "B3": -0.48}, "work_function_eV": {"clean": 4.45, "with_it": 4.71}, "d_band_centre_of_the_bonded_atoms_when_clean_eV": -0.2, "largest_move_of_a_slab_atom_Å": 0.17, "wavenumbers_cm-1": "314 334 400 436 447 520 685 827 995", "poses_and_their_eV_above_it_on_the_structures_mesh": [["B to 3 Mo (×2); B to 4 Mo", 0.0], ["B to 3 Mo (×2); B to 4 Mo", 0.1]], "structure_Å": "B1 0.00 0.00 0.57; B2 0.46 -1.59 0.38; B3 -1.09 -1.26 0.88; Mo(s) -1.01 -0.67 -1.44; Mo(s) -0.03 1.82 -0.67; Mo(s) 1.90 -0.17 -0.64; Mo(s) 1.09 -2.64 -1.49; Mo(s) -0.96 -3.31 0.02; Mo(s) -3.15 -1.48 0.10"}, "run_times": ["a search for a fragment's poses with the learned potential PET-MAD (69 atoms): 307 s on 16 vCPUs (AMD EPYC).", "relaxations with a learned potential, and not DFT (69 atoms): 12 s on one shared H100.", "rev-vdW-DF2 relaxation of a slab, 3 runs (66 to 69 atoms): 29 to 69 s each on 16 vCPUs (AMD EPYC).", "rev-vdW-DF2 single point on a slab, with a search for lower electronic states, 3 runs (66 to 69 atoms): 15 to 487 s each on 16 vCPUs (AMD EPYC, Intel Xeon).", "r²SCAN+rVV10 single point on a slab, with a search for lower electronic states, 2 runs (66 to 69 atoms): 109 to 232 s each on 16 vCPUs (AMD EPYC, Intel Xeon).", "optB88-vdW single point on a slab, with a search for lower electronic states, 2 runs (66 to 69 atoms): 31 to 136 s each on 16 vCPUs (AMD EPYC, Intel Xeon).", "RPBE single point on a slab, with a search for lower electronic states, 2 runs (66 to 69 atoms): 29 to 48 s each on 16 vCPUs (AMD EPYC).", "rev-vdW-DF2 force constants of an adsorbate by finite differences in the DFT code (69 atoms): 262 s on 16 vCPUs (AMD EPYC)."]}